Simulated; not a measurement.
{"formula": "C9H4FeN2O4", "space_group": "P2_1/c", "property": "effective masses", "method": {"name": "r²SCAN+rVV10 without spin–orbit coupling or phonons, as the bare bands' conductivity masses, averaged over each edge's carriers at 300 K", "program": "The DFT code and BoltzTraP2 26.3.1"}, "notes": ["A carrier's mass is the harmonic mean over directions.", "The distance to the next band is the least at one k-point, among the states within 0.1 eV of the edge.", "The moments are held in their order, which a real crystal may have lost at 300 K. Another order, even of nearly the same energy, can halve or double a heavy mass.", "Values are capped at 50 mₑ. A heavier mass is only rough, and the interpolation's noise can make it far too light.", "Coordinates of k are in the reciprocal axes of the conventional cell.", "The remaining notes are on the crystal's structure and ground state.", "Without a U, the gap in r²SCAN+rVV10 of a compound with moments on an open d shell can be several times too narrow.", "r²SCAN+rVV10 can choose the wrong magnetic order, or give one to a crystal that really has none."], "caution": "Some of these results are doubtful; see the notes after them.", "structure": {"cell": {"a": 9.969, "b": 5.958, "c": 15.382, "beta": 121.98}, "sites": [["Fe", "4e", 0.0743, 0.2196, 0.3287], ["C", "4e", 0.1359, 0.5979, 0.4716], ["C", "4e", 0.1861, 0.0605, 0.7029], ["C", "4e", 0.2514, 0.6292, 0.8068], ["C", "4e", 0.3486, 0.0054, 0.79], ["C", "4e", 0.354, 0.0898, 0.0413], ["C", "4e", 0.378, 0.6984, 0.3444], ["C", "4e", 0.3839, 0.61, 0.5979], ["C", "4e", 0.4684, 0.1605, 0.8169], ["C", "4e", 0.4732, 0.2472, 0.0711], ["O", "4e", 0.0729, 0.0651, 0.7228], ["O", "4e", 0.1414, 0.6308, 0.713], ["O", "4e", 0.1618, 0.1034, 0.6175], ["O", "4e", 0.261, 0.0138, 0.3706], ["N", "4e", 0.1965, 0.0915, 0.9618], ["N", "4e", 0.2429, 0.7237, 0.5507], ["H", "4e", 0.0145, 0.6501, 0.4228], ["H", "4e", 0.2194, 0.6257, 0.0726], ["H", "4e", 0.4458, 0.1848, 0.2741], ["H", "4e", 0.45, 0.0951, 0.5309]], "relaxed_in": "r²SCAN+rVV10", "starting_structure": "a measured one from the Crystallography Open Database"}, "values": {"electron_mass_mₑ": 13, "electron_masses_by_direction_mₑ": {"along b": 5.2, "at 15° from a": 46, "at 15° from the normal to the ab plane": "over 50"}, "electron_mass_within_layers_mₑ": 9.6, "electron_density_of_states_mass_mₑ": 10, "effective_density_of_conduction_states_at_300_K_per_cm3": 8.1e+20, "conduction_bottom_at": "zone-boundary point k = (0, 0.5, 0)", "distance_to_the_next_conduction_band_of_its_spin_eV": 0.0, "hole_mass_mₑ": "over 50", "hole_masses_by_direction_mₑ": {"along b": 44, "at 16° from the normal to the bc plane": "over 50", "at 16° from c": "over 50"}, "hole_mass_within_layers_mₑ": "over 50", "hole_density_of_states_mass_mₑ": 21, "effective_density_of_valence_states_at_300_K_per_cm3": 2.4e+21, "valence_top_at": "zone-boundary point k = (0.5, 0, 0)", "distance_to_the_next_valence_band_of_its_spin_eV": 0.0}, "ground_state": {"method": "r²SCAN+rVV10", "program": "dft", "energy_above_hull_meV_per_atom": 190, "magnetic_order": "antiferromagnetic"}, "notes_on_the_results": {"notes": ["Electrons, whose edge lies at the zone-boundary point k = (0, 0.5, 0): 5.20 mₑ along b, 45.5 at 15° from a and 65 at 15° from the normal to the ab plane, with a harmonic mean of 13.1. Within the layers the mass runs from 5.20 mₑ along b to 60 at 16° from the normal to the bc plane, with a harmonic mean of 9.57, or 9.42 with the heavier counted as 50. Their density-of-states mass, with all bands and valleys, is 10.1 mₑ. At the edge's own wavevector, the next band of its spin lies 0.03 eV higher. Among the states within 0.1 eV of the edge, that vertical distance falls to zero.", "Holes, whose edge lies at the zone-boundary point k = (0.5, 0, 0): 43.9 mₑ along b, 560 at 16° from the normal to the bc plane and 2600 at 16° from c, with a harmonic mean of 120. Within the layers the mass runs from 43.9 mₑ along b to 560 at 16° from the normal to the bc plane, with a harmonic mean of 82, or 46.8 with the heavier counted as 50. Their density-of-states mass, with all bands and valleys, is 21.1 mₑ. At the edge's own wavevector, the next band of its spin lies 0.01 eV lower. Among the states within 0.1 eV of the edge, that vertical distance falls to zero.", "HSE06 puts the conduction bottom at zone-boundary point k = (0.5, 0.5, 0), so the electrons' masses may differ from these.", "The gap of these bands, 1.08 eV, is well under HSE06's, 3.16, but HSE06 can overstate the gaps of such compounds, so either may be the nearer."], "on_the_method": {"known_error": "We have no test on magnets or on bands as narrow as its electrons' and holes', whose masses depend strongly on the functional, and whose real carriers often hop as small polarons."}}, "run_times": {"this_property": ["r²SCAN+rVV10 single point with band energies, 5 runs (80 atoms, 60 k-points, spin-polarised): from 1.7 min (bands at 1 k-point) to 9.9 min (bands at 320 k-points) on 16 vCPUs (AMD EPYC), summing to 27 min.", "BoltzTraP2, band interpolation and Boltzmann transport (80 atoms, 20 bands, 74 irreducible k-points): 4 s on 4 vCPUs (AMD EPYC).", "Together these used 7.1 vCPU-hours."]}}